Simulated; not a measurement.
{"formula": "Y5ScAl3", "space_group": "P-62m", "property": "electric field gradients and quadrupole couplings", "method": {"name": "r²SCAN", "program": "dft", "known_error": "In our tests on 74 crystals, none a known magnet or with a U, 83 quadrupole couplings lay typically 10% from the measured ones, but small ones can be far off, and in four salts with nearly degenerate d orbitals Fe's Mössbauer splittings were mostly 1.6 to 3 times too large."}, "notes": ["The gradients are for atoms at rest. Vzz is the tensor's principal value of largest size. A coupling is the size of eQVzz/h, for the isotope's tabulated quadrupole moment Q (Stone, IAEA, INDC(NDS)-0833, 2021). A site's number counts its element's sites in the structure's order.", "The gradients are those of the magnetic state, whose order, uneven filling of the orbitals or slight distortion can give a site a gradient or an asymmetry that the structure's symmetry forbids. Where it makes a site's atoms differ, the largest is given. An NQR line leaves out the hyperfine field of that order, which would split it."], "caution": "Some of these results are doubtful; see the notes after them.", "values": {"sites": {"Y1": {"Vzz_1e21_V_per_m2": -4.16, "asymmetry": 0.21}, "Y2": {"Vzz_1e21_V_per_m2": 2.15, "asymmetry": 0.81}, "Y3": {"Vzz_1e21_V_per_m2": 0.21, "asymmetry": 0.0}, "Sc": {"Vzz_1e21_V_per_m2": -0.61, "asymmetry": 0.0, "isotope": "45Sc", "quadrupole_coupling_size_MHz": 3.23, "highest_NQR_line_MHz": 0.693}, "Al1": {"Vzz_1e21_V_per_m2": -1.21, "asymmetry": 0.08, "Vzz_axis": "at right angles to c", "isotope": "27Al", "quadrupole_coupling_size_MHz": 4.29, "highest_NQR_line_MHz": 1.29}, "Al2": {"Vzz_1e21_V_per_m2": 0.44, "asymmetry": 0.08, "Vzz_axis": "along c (towards a neighbouring Y)", "isotope": "27Al", "quadrupole_coupling_size_MHz": 1.55, "highest_NQR_line_MHz": 0.465}}}, "structure": {"cell": {"a": 9.028, "c": 6.588}, "sites": [["Y", "3f", 0.3048, 0, 0], ["Y", "3g", 0.6629, 0, 0.5], ["Y", "4h", "1/3", "2/3", 0.2389], ["Sc", "2e", 0, 0, 0.276], ["Al", "3f", 0.6445, 0, 0], ["Al", "3g", 0.3245, 0, 0.5]], "relaxed_in": "r²SCAN", "starting_structure": "a calculated one from the Alexandria database"}, "ground_state": {"method": "r²SCAN", "program": "dft", "energy_above_hull_meV_per_atom": 20, "magnetic_order": "ferromagnetic", "kind_of_order_is_decided_in_this_method": false}, "notes_on_the_results": {"notes": ["By Löwdin's projections, Al1's p orbital along the axis of Vzz holds 0.91 electrons, and the two across it 0.87 each on average; Al2's p orbital along the axis of Vzz holds 0.87 electrons, and the two across it 0.90 each on average. These counts move charge from anions to cations, so they compare only between sites with like neighbours, and to about 0.03 electron. In our tests an imbalance of under 0.2 electron followed the gradient poorly.", "At Y1, Y2, Y3 and Sc, a coarser mesh of k-points may change the gradient by up to a quarter, or by 0.04 × 10²¹ V/m² where it is small.", "Where the asymmetry is near 1, Vzz's sign and axis say little.", "The remaining notes are on the crystal's structure and ground state.", "The crystal's relaxation began in space group P6_3/mcm with 18 atoms in the primitive cell, and didn't keep that symmetry.", "The magnetic order is undecided, since an order that lay near or below parallel spins in rougher runs has no final run on this structure. DFT often gives a metal weak moments that the real one lacks, so this one's may not be real."]}, "run_times": {"this_property": ["r²SCAN single point with electric field gradients, 2 runs (36 atoms, spin-polarised): 11 min (100 k-points) and 30 min (144 k-points) on 4 vCPUs (Intel Xeon).", "r²SCAN single point (36 atoms, 144 k-points, spin-polarised): 27 min on 4 vCPUs (Intel Xeon).", "Together these used 4.5 vCPU-hours."]}}